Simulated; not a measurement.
{"formula": "Sr2GaIrO6", "space_group": "P2_1/c", "property": "relaxed structure and formation energy", "method": {"name": "r²SCAN", "program": "Our DFT code, and our DFT code for spin–orbit coupling, in r²SCAN's locally collinear form", "known_error": "On oxides and halides in our tests, it missed measured formation enthalpies by 0.07 eV per atom and volumes by 1% on average. Its competing phases and elements may have used any of our builds. Put on one zero, their energies agreed within 0.13 meV per atom in nine of ten, but about one magnetic run in fifty ended in another state."}, "notes": ["A learned potential took the relaxation's first steps, and DFT finished it. No distortion of lower symmetry was looked for, except any that an order of spins or orbitals brings, so the crystal may be unstable against one.", "The values with spin–orbit coupling rest on a further run, with no atom moved and the spins started along c. All the others leave it out. In our tests on six compounds, our DFT code and VASP differed by 0.01 eV per atom on average in the coupling's effect on the formation energy.", "The hull is built from a list of measured and predicted phases of these elements, in the same method. Most of those were relaxed by a learned potential and then loosely by DFT, which in a few left the potential's cell as it was.", "In our tests the cohesive energies of 22 transition metals missed by 0.4 eV per atom on average, and a compound carries its elements' errors in proportion.", "A label such as O1 counts that element's sites, in the structure's order.", "The crystal's structure is within 0.1 Å of space group C2/m.", "Our list of phases has no other structure of this formula, so none was compared.", "Its gap is called direct or indirect in the zone of the magnetic cell, which is twice as large as the crystal's primitive cell and folds its bands.", "Its two gaps alone don't show whether spin–orbit coupling has inverted the bands.", "The magnetic orders were compared without spin–orbit coupling, which is strong on Ir, and can change which is lowest.", "r²SCAN can choose the wrong magnetic order, or give one to a crystal that really has none."], "caution": "Some of these results are doubtful; see the notes after them.", "values": {"formation_energy_eV_per_atom": -2.141, "energy_above_hull_meV_per_atom": 16, "cohesive_energy_eV_per_atom": 5.2, "band_gap_eV": 0.14, "gap_is_direct": false, "least_direct_gap_eV": 0.28, "density_g_per_cm3": 7.41, "volume_Å3_per_atom": 11.95, "magnetic_order": "antiferromagnetic", "kind_of_order_is_decided_in_this_method": true, "net_moment_μB_per_formula_unit": 0.0, "formation_energy_with_spin_orbit_eV_per_atom": -2.159, "band_gap_with_spin_orbit_eV": 0.32, "dimensions_of_bonding": 3, "is_polar": false, "nearest_neighbours_Å": {"Ir–O": 1.92, "Ga–O": 1.95, "Sr–O": 2.5}, "neighbours": {"Sr": "12 O at 2.50 to 3.06 Å [SrO₁₂ cuboctahedron]", "Ga": "6 O (2 at 1.95, 2 at 1.96 and 2 at 2.01 Å) [GaO₆ octahedron]", "Ir": "6 O (2 at 1.92 and 4 at 1.99 Å) [IrO₆ octahedron]", "O1": "1 Ga at 1.96 Å, 1 Ir at 1.99 Å (Ga–O–Ir 163°) and 4 Sr at 2.50 to 3.06 Å", "O2": "1 Ir at 1.92 Å, 1 Ga at 2.01 Å (Ir–O–Ga 169°) and 4 Sr (2 at 2.63, 1 at 2.90 and 1 at 2.91 Å)", "O3": "1 Ga at 1.95 Å, 1 Ir at 1.99 Å (Ga–O–Ir 166°) and 4 Sr (2 at 2.60, 1 at 2.93 and 1 at 2.94 Å)"}, "shortest_distances_of_other_pairs_Å": {"Sr–Ga": 3.37, "Sr–Ir": 3.37, "Sr–Sr": 3.9, "Ga–Ir": 3.91}, "lowest_mixture_of_other_formulas": [{"formula": "SrGa2O4", "space_group": "P2_1/c", "share_of_atoms": 0.35, "formation_energy_eV_per_atom": -2.46, "structure_is_from": "the Materials Project"}, {"formula": "Sr2Ir2O7", "space_group": "Imma", "share_of_atoms": 0.275, "formation_energy_eV_per_atom": -1.775, "structure_is_by_analogy": true}, {"formula": "Sr5Ir3O12", "space_group": "P-62m", "share_of_atoms": 0.25, "formation_energy_eV_per_atom": -2.079, "structure_is_by_analogy": true}, {"formula": "Sr3IrO6", "space_group": "P1", "share_of_atoms": 0.125, "formation_energy_eV_per_atom": -2.306, "structure_is_by_analogy": true}], "energy_above_that_mixture_meV_per_atom": 16}, "structure": {"cell": {"a": 5.562, "b": 5.5, "c": 9.588, "beta": 125.4}, "sites": [["Sr", "4e", 0.2511, -0.0002, 0.7498], ["Ga", "2a", 0, 0, 0], ["Ir", "2d", 0.5, 0, 0.5], ["O", "4e", 0.1963, 0.002, 0.2475], ["O", "4e", 0.2799, 0.7455, 0.0241], ["O", "4e", 0.278, 0.247, 0.0297]], "relaxed_in": "r²SCAN", "before_relaxation": {"source": "a calculated one from the Alexandria database", "space_group": "P2_1/c", "cell": {"a": 5.627, "b": 5.578, "c": 9.694, "beta": 125.44}, "sites": [["Sr", "4e", 0.2526, 0.0171, 0.7498], ["Ga", "2a", 0, 0, 0], ["Ir", "2d", 0.5, 0, 0.5], ["O", "4e", 0.1943, 0.0037, 0.25], ["O", "4e", 0.2578, 0.7276, 0.0291], ["O", "4e", 0.3019, 0.228, 0.0293]]}}, "notes_on_the_results": {"notes": ["Through its 12 O, Sr shares faces with 6 Sr, 4 Ga and 4 Ir, and corners with 12 Sr. Through its 6 O, Ga shares faces with 8 Sr, and corners with 6 Ir. Through its 6 O, Ir shares faces with 8 Sr, and corners with 6 Ga.", "The formation energy is relative to fcc Sr (ferromagnetic in r²SCAN, unlike the real metal; the moments lower that metal by about 8 meV per Sr atom), α-Ga, fcc Ir and O₂ molecules.", "In its magnetic order, a distortion strains the crystal by up to 0.2% and shifts atoms by up to 0.04 Å, which is averaged out in the structure that is given.", "Without a U, the gap in r²SCAN of a compound with moments on an open d shell can be several times too narrow.", "By the formula's charges, its Ir has four 5d electrons, and in an octahedron spin–orbit coupling usually leaves such an ion with no moment (J = 0). So the real crystal may well have no moments on Ir, and no order of them. In our tests K₂OsBr₆ and Ba₂YIrO₆ kept their moments even with the coupling, though both are really non-magnetic (Warzanowski et al., doi:10.1103/PhysRevB.108.125120, 2023; and Hammerath et al., arXiv:1707.06027, 2017).", "The two runs' gaps are 0.32 eV with the coupling and 0.16 eV without it. The gap with the coupling is given as it stands, so its difference from the ground state's own gap includes the change of PAW data. With the coupling, single spins ended up to 70° from their starting order and axis, so its changes include that.", "With spin–orbit coupling, Ir's spin density can point many ways within each atom, and r²SCAN has no unique form for that. The run with it takes the locally collinear form, which follows the spin's direction at each point. The gap and Ir's spin can depend strongly on that choice, and on the code. The projected form, which is our DFT code's default and takes only the spin along one axis, tends to give narrower gaps, and the multicollinear form wider ones. None is known to be the most accurate. We haven't tested this form's energies or densities of states against another code."]}, "run_times": {"relaxation_and_ground_state": ["The learned potential PET-MAD, first guess at the structure, which DFT may not use (20 atoms): 12 s on 4 vCPUs (AMD EPYC).", "Our DFT code, r²SCAN single point, 2 runs (20 atoms): 13 s (72 k-points, light settings) and 20 s (36 k-points, spin-polarised) on 4 vCPUs (AMD EPYC).", "Our DFT code, r²SCAN single point, 11 runs (spin-polarised, light settings): from 9 s (20 atoms, 72 k-points) to 26 s (40 atoms, 48 k-points) on 16 vCPUs (AMD EPYC), summing to 3.1 min.", "Our DFT code, r²SCAN relaxation, 4 runs (spin-polarised): from 30 s (40 atoms, 90 k-points, 2 steps) to 83 s (20 atoms, 378 k-points, 6 steps) on 16 vCPUs (AMD EPYC), summing to 4.2 min.", "Our DFT code, r²SCAN single point with band energies, 2 runs (40 atoms, 90 k-points, spin-polarised): 71 s (bands at 66 k-points) and 2.7 min (bands at 176 k-points) on 16 vCPUs (AMD EPYC).", "Our DFT code, r²SCAN single point with band energies (40 atoms, 36 k-points, bands at 13 k-points, spin-polarised): 51 s on 16 vCPUs (Intel Xeon).", "Our DFT code, r²SCAN+SOC single point with band energies (40 atoms, 36 k-points, bands at 13 k-points, with a search for the band edges over many further k-points): 15 min on 16 vCPUs (Intel Xeon).", "Together these used 7.4 vCPU-hours."]}}